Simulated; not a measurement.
{"formula": "Rb3LaTb2Se6", "space_group": "C2/m", "property": "effective masses", "method": {"name": "r²SCAN+rVV10 without spin–orbit coupling or phonons, as the bare bands' conductivity masses, averaged over each edge's carriers at 300 K", "program": "Our DFT code and BoltzTraP2 26.3.1", "known_error": "We have no test with 4f electrons in the core, and in our tests against HSE06 with spin–orbit coupling, r²SCAN's mean masses were 8% off for the electrons of 12 semiconductors and 13% off for the holes of nine, which were mostly too light."}, "notes": ["A carrier's mass is the harmonic mean over directions.", "The distance to the next band is the least at one k-point, among the states within 0.1 eV of the edge.", "Real 4f levels, which are left out, can lie within the gap, and then take the place of a band edge.", "Coordinates of k are in the reciprocal axes of the conventional cell.", "The remaining notes are on the crystal's structure and ground state.", "Tb is calculated as trivalent, with its 4f electrons held in the core, so their moment and levels are left out. Its PAW file is pslibrary's, regenerated with an added f projector that was set by agreement with VASP.", "The gap in r²SCAN+rVV10 is usually too narrow, but the 4f levels that are left out, above all Pr's and Tb's, can really lie inside a wide gap, and make the real one narrower still."], "values": {"electron_mass_mₑ": 0.57, "electron_masses_by_direction_mₑ": {"along b": 0.51, "at 4° from a": 0.53, "at 4° from the normal to the ab plane": 0.69}, "electron_density_of_states_mass_mₑ": 1.3, "effective_density_of_conduction_states_at_300_K_per_cm3": 3.9e+19, "conduction_bottom_at": "zone-boundary point k = (0, 1, 0)", "distance_to_the_next_conduction_band_eV": 0.28, "hole_mass_mₑ": 0.86, "hole_masses_by_direction_mₑ": {"along a": 0.62, "along b": 0.63, "normal to the ab plane": 3.5}, "hole_density_of_states_mass_mₑ": 1.6, "effective_density_of_valence_states_at_300_K_per_cm3": 4.9e+19, "valence_top_at": "Γ", "distance_to_the_next_valence_band_eV": 0.0}, "structure": {"cell": {"a": 7.421, "b": 12.857, "c": 8.275, "beta": 107.42}, "sites": [["Rb", "2a", 0, 0, 0], ["Rb", "4g", 0, 0.3357, 0], ["La", "2d", 0, 0.5, 0.5], ["Tb", "4h", 0, 0.1669, 0.5], ["Se", "4i", 0.2219, 0, 0.6996], ["Se", "8j", 0.2392, 0.3277, 0.7005]], "relaxed_in": "r²SCAN+rVV10", "starting_structure": "a calculated one from the Alexandria database"}, "ground_state": {"method": "r²SCAN+rVV10", "program": "our DFT code", "energy_above_hull_meV_per_atom": 5, "magnetic_order_without_4f_moments": "none"}, "notes_on_the_results": {"notes": ["Two bands meet at the valence top, to within 5 meV."]}, "run_times": {"this_property": ["Our DFT code, r²SCAN+rVV10 single point with band energies, 6 runs (12 atoms, 3×3×3 k-mesh): from 12 s (bands at 55 k-points) to 31 s (bands at 320 k-points) on 16 vCPUs (Intel Xeon), summing to 2.2 min.", "BoltzTraP2, band interpolation and Boltzmann transport (12 atoms, 6 bands, 698 irreducible k-points): 41 s on 4 vCPUs (AMD EPYC).", "Together these used 38 vCPU-minutes."]}}